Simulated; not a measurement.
{"fragment": "CHCCHCHO", "formula": "C4H3O", "face": "Rh(100)", "about": "Part of a network of reactions for the thermal atomic layer deposition of Rh on itself. The slab was cut from the crystal at rev-vdW-DF2's lattice (a = 3.811 Å), and is 7.6 Å thick, with its lowest 60% of atoms held. In rev-vdW-DF2 its surface energy is 14% above that of the lowest face that was tried, (111). In rev-vdW-DF2's tests of this slab with Cl, CO and an adatom, a finer k-mesh than the energies' moved an energy of adsorption by up to 0.01 eV (0.6%), a wider cell (where the site was the same) by 0.007 eV (0.4%), and more held layers by 0.02 eV (1.1%), where the percentages are of those energies' mean size.", "method": "Plane-wave PAW DFT. rev-vdW-DF2 made the structures and vibrations, from starts that learned potentials proposed, and r²SCAN+rVV10, optB88-vdW and RPBE are single points on those structures. optB88-vdW is close kin to rev-vdW-DF2, so their agreement shows little, and RPBE has no dispersion, so it binds large fragments too weakly. A star marks what is adsorbed. Each fragment is alone in its cell on a clean face, where a film that grows is crowded and rough. Energies are electronic, with no zero-point energy unless they say so. The slab is Rh80, with its lowest 48 atoms held, in a cell of 1.16 nm² by 25 Å, with a dipole correction. Its k-mesh is 2×2 shifted for structures and 3×3 for energies, which are extrapolated from a Gaussian smearing of 0.2 eV. Each energy had a search for lower electronic states. rev-vdW-DF2's also tested for a magnet, and the other methods have spin only where it found one. Free molecules and solids were relaxed in rev-vdW-DF2 too, in cells and meshes of their own, and each method has one cutoff for them and the slab. Atoms count as bonded within 1.22 times the sum of their covalent radii plus 0.1 Å, and hollows of different stacking aren't told apart. Wavenumbers are with the slab held still, so by the reduced mass the stretch of a bond to one of its atoms is too low, by up to about half where that atom is much the lighter.", "search": "The learned potential PET-MAD relaxed 112 starts, which were made by docking it at random sites. It then tried 96 changes to the lowest. Another learned potential relaxed 144 more starts. DFT relaxed 5 of the proposed structures.", "known_errors": ["Against 9 binding energies of H, O and small molecules on Ru, Rh and Ir, derived from measurements, the mean absolute error was 0.33 eV (29% of the mean size) in rev-vdW-DF2, 0.49 (43%) in r²SCAN+rVV10, 0.33 (29%) in optB88-vdW and 0.29 (25%) in RPBE. In rev-vdW-DF2, all of them were too strong. RPBE's error is mostly that of NH₃ and two alkanes, which it binds too weakly or not at all. In rev-vdW-DF2, 7 differences between them of over 0.2 eV (0.61 on average) were 25% off, and 100% had the right sign. So rev-vdW-DF2 missed our pass mark (0.2 eV and 25%, with differences under 50% off and 85% right in sign). Trends between faces are barely tested. No measured case had a halogen, a precursor or a large ligand, or was on Mo or a compound.", "A random 75 early fragments were searched again, about three times as hard and from another seed. In rev-vdW-DF2 that found a state over 0.1 eV lower (3% of a mean formation energy) in 6 of them, by at most 0.8 eV. The larger ones among them had had about 50 to 65 starts on PET-MAD, where later ones have 112."], "first_starts_that_became_something_else_on_PET-MAD": {"CCCHCHO* + H*": 3, "CHCCCHO* + H*": 1, "CHCCHCO* + H*": 1}, "formation_energy_eV": {"reaction": "4 CH4(g) + H2O(g) → CHCCHCHO* + 7.5 H2(g)", "rev-vdW-DF2": 3.47, "r²SCAN+rVV10": 3.75, "optB88-vdW": 3.53, "RPBE": 5.43, "range": "1.96 eV, 48% of their mean size (0.28 eV without RPBE)", "signs": "agree"}, "in_rev-vdW-DF2": {"bonded": "C to 2 Rh (×2); C to 1 Rh (×2); O to 2 Rh", "bonds_to_the_slab_Å": {"C1–Rh(s)": [2.06, 2.07], "C3–Rh(s)": [2.04, 2.1], "C4–Rh(s)": [2.15], "C6–Rh(s)": [2.27], "O8–Rh(s)": [2.02, 2.19]}, "own_bonds_Å": {"C1–H2": 1.1, "C1–C3": 1.41, "C3–C4": 1.44, "C4–H5": 1.09, "C4–C6": 1.45, "C6–H7": 1.1, "C6–O8": 1.38}, "bader_charge_e": -0.75, "bader_charges_e": {"C1": -0.2, "H2": 0.07, "C3": -0.2, "C4": -0.06, "H5": 0.07, "C6": 0.44, "H7": 0.07, "O8": -0.94}, "work_function_eV": {"clean": 5.37, "with_it": 4.87}, "d_band_centre_of_the_bonded_atoms_when_clean_eV": -1.69, "largest_move_of_a_slab_atom_Å": 0.22, "wavenumbers_cm-1": "170 205 270 331 354 389 432 481 503 573 673 693 748 823 912 1007 1030 1078 1229 1274 1384 2965 2985 3050", "poses_and_their_eV_above_it_on_the_structures_mesh": [["C to 2 Rh (×2); C to 1 Rh (×2); O to 2 Rh", 0.0], ["C to 2 Rh (×2); C to 1 Rh (×2); O to 2 Rh", 0.07], ["C to 2 Rh (×2); C to 1 Rh (×2); O to 1 Rh", 0.11]], "structure_Å": "C1 0.00 0.00 1.53; H2 -0.01 -0.55 2.48; C3 0.07 1.41 1.45; C4 0.82 2.46 2.07; H5 1.63 2.27 2.79; C6 0.28 3.80 1.91; H7 0.56 4.59 2.63; O8 -1.07 3.77 1.61; Rh(s) 1.34 -0.58 0.06; Rh(s) -1.34 -0.57 0.08; Rh(s) 1.44 2.14 0.04; Rh(s) -1.39 2.13 0.21; Rh(s) 1.27 4.79 0.12; Rh(s) -1.40 4.97 0.03"}, "run_times": ["a search for a fragment's poses with the learned potential PET-MAD (88 atoms): 501 s on 16 vCPUs (AMD EPYC).", "relaxations with a learned potential, and not DFT (88 atoms): 23 s on one shared H100.", "rev-vdW-DF2 relaxation of a slab, 6 runs (80 to 88 atoms): 67 to 312 s each on 16 vCPUs (AMD EPYC, Intel Xeon).", "rev-vdW-DF2 single point on a slab, with a search for lower electronic states, 3 runs (80 to 88 atoms): 36 to 1,091 s each on 16 vCPUs (AMD EPYC, Intel Xeon).", "r²SCAN+rVV10 single point on a slab, with a search for lower electronic states, 2 runs (80 to 88 atoms): 157 to 301 s each on 16 vCPUs (AMD EPYC, Intel Xeon).", "optB88-vdW single point on a slab, with a search for lower electronic states, 2 runs (80 to 88 atoms): 83 to 129 s each on 16 vCPUs (AMD EPYC, Intel Xeon).", "RPBE single point on a slab, with a search for lower electronic states, 2 runs (80 to 88 atoms): 70 to 153 s each on 16 vCPUs (Intel Xeon).", "rev-vdW-DF2 force constants of an adsorbate by finite differences in the DFT code, 2 runs (88 atoms): 982 to 1,243 s each on 16 vCPUs (Intel Xeon)."]}